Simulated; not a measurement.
{"formula": "RbNaTl2Cl4", "space_group": "P2/m", "property": "electric field gradients and quadrupole couplings", "method": {"name": "r²SCAN+rVV10", "program": "dft", "known_error": "In our tests on 74 crystals, 83 quadrupole couplings of various elements lay typically 10% from the measured ones, and within 25% four times in five, though small ones can be far off."}, "notes": ["The gradients are for atoms at rest. Vzz is the tensor's principal value of largest size. A coupling is the size of eQVzz/h, for the isotope's tabulated quadrupole moment Q (Stone, IAEA, INDC(NDS)-0833, 2021). A site's number counts its element's sites in the structure's order.", "Spin–orbit coupling is left out, which can move the gradients at and beside Tl. In our tests it moved some heavy elements' by next to nothing, and Bi's in Bi₂Se₃ by over half.", "We haven't compared a gradient at Tl1 and Tl2 with measurement, so the known error doesn't cover it.", "The remaining notes are on the crystal's structure and ground state.", "Without spin–orbit coupling, the gap in r²SCAN+rVV10 of a halide of Tl or Pb is typically about 10% too narrow.", "With spin–orbit coupling a gap in r²SCAN+rVV10 is usually too narrow, so it needn't be nearer the real one than the gap without."], "caution": "Some of these results are doubtful; see the notes after them.", "values": {"sites": {"Rb": {"Vzz_1e21_V_per_m2": -2.44, "asymmetry": 0.37, "isotope": "87Rb", "quadrupole_coupling_size_MHz": 7.88, "highest_NQR_line_MHz": 4.03}, "Na": {"Vzz_1e21_V_per_m2": 0.21, "asymmetry": 0.68, "isotope": "23Na", "quadrupole_coupling_size_MHz": 0.537, "highest_NQR_line_MHz": 0.289}, "Tl1": {"Vzz_1e21_V_per_m2": -2.93, "asymmetry": 0.18}, "Tl2": {"Vzz_1e21_V_per_m2": -4.0, "asymmetry": 0.89}, "Cl1": {"Vzz_1e21_V_per_m2": -2.24, "asymmetry": 0.17, "Vzz_axis": "along its bonds to Rb and Tl", "isotope": "35Cl", "quadrupole_coupling_size_MHz": 4.43, "highest_NQR_line_MHz": 2.23}, "Cl2": {"Vzz_1e21_V_per_m2": 2.25, "asymmetry": 0.19, "Vzz_axis": "towards a neighbouring Na", "isotope": "35Cl", "quadrupole_coupling_size_MHz": 4.44, "highest_NQR_line_MHz": 2.23}}}, "structure": {"cell": {"a": 7.602, "b": 4.367, "c": 7.745, "beta": 108.84}, "sites": [["Rb", "1a", 0, 0, 0], ["Na", "1e", 0.5, 0.5, 0], ["Tl", "1f", 0, 0.5, 0.5], ["Tl", "1g", 0.5, 0, 0.5], ["Cl", "2m", 0.2746, 0, 0.7726], ["Cl", "2n", 0.2688, 0.5, 0.2358]], "relaxed_in": "r²SCAN+rVV10", "starting_structure": "a calculated one from the Alexandria database"}, "ground_state": {"method": "r²SCAN+rVV10", "program": "dft", "energy_above_hull_meV_per_atom": 58, "magnetic_order": "none"}, "notes_on_the_results": {"notes": ["By Löwdin's projections, Cl1's p orbital along the axis of Vzz holds 1.88 electrons, and the two across it 1.87 each on average; Cl2's p orbital along the axis of Vzz holds 1.87 electrons, and the two across it 1.88 each on average. These counts move charge from anions to cations, so they compare only between sites with like neighbours, and to about 0.03 electron. In our tests an imbalance of under 0.2 electron followed the gradient poorly.", "Where the asymmetry is near 1, Vzz's sign and axis say little."]}, "run_times": {"this_property": ["r²SCAN+rVV10 single point with electric field gradients (8 atoms, 144 k-points): 22 s on 4 vCPUs (Intel Xeon).", "r²SCAN+rVV10 single point (8 atoms, 144 k-points): 32 s on 4 vCPUs (Intel Xeon).", "Together these used 3.6 vCPU-minutes."]}}